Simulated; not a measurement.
{"formula": "RbPb2CeCl8", "space_group": "P2/m", "property": "Bader charges", "method": {"name": "r²SCAN+U (U = 1 eV on Ce), with Bader's analysis of the density", "program": "our DFT code", "known_error": "In our tests on over 100 crystals, our DFT code's and VASP's mean charges of an element differed by 0.01 e in the median, and by about 0.3 e at most, in perchlorates, where our DFT code's match a calculation with all the electrons."}, "notes": ["A Bader charge is not an oxidation state: in a salt it's usually smaller, and in an alloy it also counts how the atoms share the space.", "Our own script averages the atoms' charges, and gives any maximum of the density on a bond between two like atoms of a non-metal or metalloid to those atoms.", "The values leave out spin–orbit coupling.", "The remaining notes are on the crystal's structure and ground state.", "In our tests on UO₂, CeO₂ and CeF₃, the gap in r²SCAN+U was about 1 to 3 eV too narrow (against the measured gaps in Chen and Kaltsoyannis, J. Phys. Chem. C 126, 11426, 2022; Lukens et al., Chemical Science, 2023; and Itoh et al., Journal of Luminescence, 2009).", "With spin–orbit coupling a gap in r²SCAN+U is usually too narrow, so it needn't be nearer the real one than the gap without.", "r²SCAN+U can choose the wrong magnetic order, or give one to a crystal that really has none."], "caution": "The crystal's structure or ground state is in some doubt; see the notes after the results.", "values": {"mean_charges_e": {"Rb": 0.87, "Pb": 1.37, "Ce": 2.11, "Cl": -0.72}, "mean_basin_volumes_Å3": {"Rb": 27.8, "Pb": 25.6, "Ce": 20.4, "Cl": 36.5}}, "structure": {"cell": {"a": 6.644, "b": 9.047, "c": 6.817, "beta": 90.7}, "sites": [["Rb", "1a", 0, 0, 0], ["Pb", "2l", 0.5, 0.2462, 0.5], ["Ce", "1b", 0, 0.5, 0], ["Cl", "2m", 0.2698, 0, 0.618], ["Cl", "2n", 0.2467, 0.5, 0.6679], ["Cl", "4o", 0.2467, 0.2819, 0.154]], "relaxed_in": "r²SCAN+U (U = 1 eV on Ce)", "starting_structure": "a calculated one from the Alexandria database"}, "ground_state": {"method": "r²SCAN+U", "program": "our DFT code", "energy_above_hull_meV_per_atom": 65, "magnetic_order": "ferromagnetic", "kind_of_order_is_decided_in_this_method": false}, "notes_on_the_results": {"notes": ["The basins leave out 5% of the cell, where the density is under 0.001 electrons per bohr³.", "The remaining notes are on the crystal's structure and ground state.", "The magnetic order is undecided, since the lowest states are too close to rank with confidence."]}, "run_times": {"this_property": ["Our DFT code, r²SCAN+U single point with Bader charges (12 atoms, 96 k-points, spin-polarised): 54 s on 16 vCPUs (Intel Xeon)."]}}